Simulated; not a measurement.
{"formula": "Sc3InC", "space_group": "Pm-3m", "property": "electric field gradients and quadrupole couplings", "method": {"name": "r²SCAN", "program": "dft", "known_error": "In our tests on 74 crystals, 83 quadrupole couplings of various elements lay typically 10% from the measured ones, and within 25% four times in five, though small ones can be far off."}, "notes": ["The gradients are for atoms at rest. Vzz is the tensor's principal value of largest size. A coupling is the size of eQVzz/h, for the isotope's tabulated quadrupole moment Q (Stone, IAEA, INDC(NDS)-0833, 2021).", "Spin–orbit coupling is left out, which can move the gradients at and beside In. In our tests it moved some heavy elements' by next to nothing, and Bi's in Bi₂Se₃ by over half."], "structure": {"cell": {"a": 4.543}, "sites": [["Sc", "3c", 0, 0.5, 0.5], ["In", "1a", 0, 0, 0], ["C", "1b", 0.5, 0.5, 0.5]], "relaxed_in": "r²SCAN", "starting_structure": "a calculated one from the Materials Project"}, "values": {"sites": {"Sc": {"Vzz_1e21_V_per_m2": -10.1, "asymmetry": 0.0, "Vzz_axis": "along ⟨100⟩ (towards a neighbouring C)", "isotope": "45Sc", "quadrupole_coupling_size_MHz": 53.7, "highest_NQR_line_MHz": 11.5}, "In": {"Vzz_1e21_V_per_m2": 0.0}, "C": {"Vzz_1e21_V_per_m2": 0.0}}}, "ground_state": {"method": "r²SCAN", "program": "dft", "energy_above_hull_meV_per_atom": 0, "magnetic_order": "none"}, "run_times": {"this_property": ["r²SCAN single point with electric field gradients, 2 runs (5 atoms): 5 s (2,048 k-points) and 7 s (4,394 k-points) on 4 vCPUs (AMD EPYC)."]}}